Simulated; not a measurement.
{"formula": "Ba2MgGe2O7", "space_group": "P-42_1m", "property": "band gap under pressure", "method": {"name": "r²SCAN, from cells of slightly less and more volume with the shape and atoms relaxed, at 0 K", "program": "dft", "known_error": "In our tests of r²SCAN on nine mostly stiff crystals without moments, the gap's dE/d ln V was on average 1.0 eV from the measured one and its dE/dP 7 meV per GPa, though a soft crystal's error per GPa can be many times that."}, "notes": ["The remaining notes are on the crystal's structure and ground state.", "The gap in r²SCAN is typically 20 to 30% too narrow, by our tests."], "structure": {"cell": {"a": 8.388, "c": 5.562}, "sites": [["Ba", "4e", 0.1651, 0.6651, 0.4911], ["Mg", "2a", 0, 0, 0], ["Ge", "4e", 0.3589, 0.8589, 0.0421], ["O", "2c", 0, 0.5, 0.8394], ["O", "4e", 0.3612, 0.8612, 0.7315], ["O", "8f", 0.0792, 0.1829, 0.8142]], "relaxed_in": "r²SCAN", "starting_structure": "a calculated one from the Materials Project"}, "values": {"gap_slope_with_pressure_meV_per_GPa": 49.9, "gap_slope_with_log_volume_eV": -4.04, "least_direct_gap_slope_with_log_volume_eV": -4.46, "hydrostatic_bulk_modulus_GPa": 80.9}, "ground_state": {"method": "r²SCAN", "program": "dft", "energy_above_hull_meV_per_atom": 0, "band_gap_eV": 4.41, "magnetic_order": "none"}, "notes_on_the_results": {"notes": ["With 2% less and more volume (steps of 0.02 in ln V), and the shape and atoms relaxed, the pressure changes by +1.69 and −1.55 GPa, which is a bulk modulus of 80.9 GPa. Each 1% of volume changes a by 0.32% and c by 0.36%.", "The r²SCAN gap changes by +79 meV when squeezed and by −82 meV when stretched, so dE/d ln V is −4.04 eV and dE/dP is 49.9 meV per GPa.", "The least direct gap changes by +88 meV when squeezed and by −90 meV when stretched, so its dE/d ln V is −4.46 eV and its dE/dP is 55.2 meV per GPa."]}, "run_times": {"this_property": ["r²SCAN relaxation in a fixed cell, 5 runs (24 atoms, 175 k-points): from 24 s (1 step) to 42 s (4 steps) on 16 vCPUs (AMD EPYC), summing to 2.7 min.", "r²SCAN single point with band energies, 3 runs (24 atoms, 24 k-points, bands at 32 k-points): 14 to 16 s each on 16 vCPUs (AMD EPYC), summing to 45 s.", "Together these used 55 vCPU-minutes."]}}